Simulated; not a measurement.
{"material": "amorphous Zr₀.₈La₀.₂O₁.₉ on 4H-SiC", "family": "amorphous insulators on GaN and silicon carbide", "design": {"channel": "4H-SiC", "host": "Zr", "guest": "La", "share": 0.2, "nitrogen": 0}, "what": "one periodic stack of amorphous Zr₀.₈La₀.₂O₁.₉ and 4H-SiC(0001), with two interfaces", "formula": "La6Zr24C120H24O69Si120", "method": "Quenched from the melt with the learned potential PET-MAD, and partly relaxed in r²SCAN with the channel's inner planes held. The barriers use this stack's line-up, HSE06 edges for the channel, and dielectric-dependent PBE0 edges for the vibrating glass. The channel is two mirrored halves, whose backs are capped with hydrogen and face each other across a gap.", "check_against_measurements": {"summary": "Barriers for holes were compared with 18 photoemission values from three groups, mostly of simple oxides on GaN. A change of insulator within one group's values was 0.63 eV off, against 1.03 eV for predicting no change, but among the metal oxides alone it was hardly better than predicting no change. Barriers for electrons failed the same check (1.6 eV off, no better than no change), and oxynitrides, the interface's own dipole and the other properties are unchecked.", "properties": {"barrier for holes": {"bar": "missed, with an error in a change of 0.63 eV, where 0.5 was allowed and predicting no change gives 1.03", "least_change_taken_as_resolved": "0.65 eV"}}, "failed": {"barrier for electrons": "an error in a change of 1.63 eV, against a bar of 0.50 and 1.60 for predicting no change"}}, "known_limit": "Against 12 measured cases on GaN and SiC, ten of this method's conduction edges were within about 0.8 eV, as often high as low. MgO's was about 3 eV too low, and that of an oxide of Al and Ti 1.5 eV too high. So a change in the barrier for electrons between insulators was no better than predicting none.", "caveats": ["By our own rule, a cell is partly crystallised if its cations' strongest Bragg peak is over half a perfect crystal's. Glassy ones have 0.15 to 0.4 of it, and some lie between.", "The hybrid's gaps of these glasses can miss those of real films by about 2 eV either way. Silica's is 9.9 eV against a measured 8.9 (Afanas'ev and Stesmans, 2000), and MgO's barriers on GaN are 2.3 eV for holes and 0.1 for electrons, against a measured 1.2 and 2.8 (Supardan and colleagues, 2019)."], "quench_ps": 13.8, "partly_crystallised": false, "strongest_bragg_peak_of_the_cations": 0.289, "barriers_ev": {"electrons": 0.736, "holes": 1.827}, "r2scan_gap_at_one_k_point_ev": 2.878, "largest_force_left_ev_angstrom": 0.065, "structure_from_learned_potential": {"lattice_angstrom": [[9.228, 5.328, 0.0], [-9.228, 5.328, 0.0], [0.0, 0.0, 43.953]], "sites_fractional": [["Si", 0.9966, 0.499, 0.6246], ["Si", 0.1661, 0.8377, 0.6243], ["Si", 0.9962, 0.9962, 0.6242], ["Si", 0.168, 0.336, 0.6239], ["Si", 0.3306, 0.6674, 0.6239], ["Si", 0.3327, 0.1706, 0.6239], ["Si", 0.5, 0.5044, 0.6222], ["Si", 0.6699, 0.8368, 0.6258], ["Si", 0.5004, 0.0019, 0.623], ["Si", 0.6616, 0.3319, 0.6207], ["Si", 0.8299, 0.6632, 0.6223], ["Si", 0.835, 0.1681, 0.6219], ["C", 0.1637, 0.6683, 0.6104], ["C", 0.3334, 0.0031, 0.6098], ["C", 0.1636, 0.1657, 0.6104], ["C", 0.3321, 0.5025, 0.609], ["C", 0.5006, 0.8334, 0.6106], ["C", 0.496, 0.3348, 0.6083], ["C", 0.6673, 0.6707, 0.6093], ["C", 0.8333, 0.9995, 0.6093], ["C", 0.666, 0.1662, 0.6084], ["C", 0.8324, 0.4986, 0.6087], ["C", 0.9984, 0.8319, 0.6095], ["C", 0.0019, 0.3365, 0.6095], ["Si", 0.1658, 0.6668, 0.5667], ["Si", 0.3333, 0.0006, 0.5664], ["Si", 0.1658, 0.1664, 0.5666], ["Si", 0.3329, 0.5005, 0.5661], ["Si", 0.5005, 0.833, 0.5668], ["Si", 0.4987, 0.3332, 0.5657], ["Si", 0.6668, 0.668, 0.5662], ["Si", 0.8332, 0.9993, 0.5663], ["Si", 0.6663, 0.1662, 0.5657], ["Si", 0.8338, 0.5, 0.5659], ["Si", 0.9999, 0.8332, 0.5663], ["Si", 0.0007, 0.3343, 0.5663], ["C", 0.1667, 0.5, 0.552], ["C", 0.3333, 0.8333, 0.552], ["C", 0.1667, 1.0, 0.552], ["C", 0.3333, 0.3333, 0.552], ["C", 0.5, 0.6667, 0.552], ["C", 0.5, 0.1667, 0.552], ["C", 0.6667, 0.5, 0.552], ["C", 0.8333, 0.8333, 0.552], ["C", 0.6667, 1.0, 0.552], ["C", 0.8333, 0.3333, 0.552], ["C", 0.0, 0.6667, 0.552], ["C", 0.0, 0.1667, 0.552], ["Si", 0.1667, 0.5, 0.5089], ["Si", 0.3333, 0.8333, 0.5089], ["Si", 0.1667, 1.0, 0.5089], ["Si", 0.3333, 0.3333, 0.5089], ["Si", 0.5, 0.6667, 0.5089], ["Si", 0.5, 0.1667, 0.5089], ["Si", 0.6667, 0.5, 0.5089], ["Si", 0.8333, 0.8333, 0.5089], ["Si", 0.6667, 1.0, 0.5089], ["Si", 0.8333, 0.3333, 0.5089], ["Si", 0.0, 0.6667, 0.5089], ["Si", 0.0, 0.1667, 0.5089], ["C", 0.1667, 0.6667, 0.4946], ["C", 0.3333, 0.0, 0.4946], ["C", 0.1667, 0.1667, 0.4946], ["C", 0.3333, 0.5, 0.4946], ["C", 0.5, 0.8333, 0.4946], ["C", 0.5, 0.3333, 0.4946], ["C", 0.6667, 0.6667, 0.4946], ["C", 0.8333, 0.0, 0.4946], ["C", 0.6667, 0.1667, 0.4946], ["C", 0.8333, 0.5, 0.4946], ["C", 0.0, 0.8333, 0.4946], ["C", 0.0, 0.3333, 0.4946], ["Si", 0.1667, 0.6667, 0.4516], ["Si", 0.3333, 0.0, 0.4516], ["Si", 0.1667, 0.1667, 0.4516], ["Si", 0.3333, 0.5, 0.4516], ["Si", 0.5, 0.8333, 0.4516], ["Si", 0.5, 0.3333, 0.4516], ["Si", 0.6667, 0.6667, 0.4516], ["Si", 0.8333, 0.0, 0.4516], ["Si", 0.6667, 0.1667, 0.4516], ["Si", 0.8333, 0.5, 0.4516], ["Si", 0.0, 0.8333, 0.4516], ["Si", 0.0, 0.3333, 0.4516], ["C", 1.0, 0.5, 0.4374], ["C", 0.1667, 0.8333, 0.4374], ["C", 0.0, 0.0, 0.4374], ["C", 0.1667, 0.3333, 0.4374], ["C", 0.3333, 0.6667, 0.4374], ["C", 0.3333, 0.1667, 0.4374], ["C", 0.5, 0.5, 0.4374], ["C", 0.6667, 0.8333, 0.4374], ["C", 0.5, 1.0, 0.4374], ["C", 0.6667, 0.3333, 0.4374], ["C", 0.8333, 0.6667, 0.4374], ["C", 0.8333, 0.1667, 0.4374], ["Si", 1.0, 0.5, 0.3943], ["Si", 0.1667, 0.8333, 0.3943], ["Si", 0.0, 0.0, 0.3943], ["Si", 0.1667, 0.3333, 0.3943], ["Si", 0.3333, 0.6667, 0.3943], ["Si", 0.3333, 0.1667, 0.3943], ["Si", 0.5, 0.5, 0.3943], ["Si", 0.6667, 0.8333, 0.3943], ["Si", 0.5, 1.0, 0.3943], ["Si", 0.6667, 0.3333, 0.3943], ["Si", 0.8333, 0.6667, 0.3943], ["Si", 0.8333, 0.1667, 0.3943], ["C", 0.1667, 0.6667, 0.38], ["C", 0.3333, 0.0, 0.38], ["C", 0.1667, 0.1667, 0.38], ["C", 0.3333, 0.5, 0.38], ["C", 0.5, 0.8333, 0.38], ["C", 0.5, 0.3333, 0.38], ["C", 0.6667, 0.6667, 0.38], ["C", 0.8333, 0.0, 0.38], ["C", 0.6667, 0.1667, 0.38], ["C", 0.8333, 0.5, 0.38], ["C", 0.0, 0.8333, 0.38], ["C", 0.0, 0.3333, 0.38], ["H", 0.1667, 0.6667, 0.3557], ["H", 0.3333, 0.0, 0.3557], ["H", 0.1667, 0.1667, 0.3557], ["H", 0.3333, 0.5, 0.3557], ["H", 0.5, 0.8333, 0.3557], ["H", 0.5, 0.3333, 0.3557], ["H", 0.6667, 0.6667, 0.3557], ["H", 0.8333, 0.0, 0.3557], ["H", 0.6667, 0.1667, 0.3557], ["H", 0.8333, 0.5, 0.3557], ["H", 0.0, 0.8333, 0.3557], ["H", 0.0, 0.3333, 0.3557], ["Si", 0.0048, 0.498, 0.9992], ["Si", 0.1686, 0.8326, 0.0019], ["Si", 0.004, 0.0006, 0.0005], ["Si", 0.1723, 0.3356, 0.0014], ["Si", 0.3387, 0.6721, 0.9988], ["Si", 0.337, 0.1705, 0.0019], ["Si", 0.5037, 0.5028, 1.0], ["Si", 0.6686, 0.8364, 0.0005], ["Si", 0.499, 0.003, 0.9988], ["Si", 0.6704, 0.3418, 0.9966], ["Si", 0.841, 0.6702, 0.9996], ["Si", 0.839, 0.1669, 0.999], ["C", 0.1691, 0.6656, 0.0141], ["C", 0.3346, 0.0017, 0.0147], ["C", 0.1691, 0.168, 0.015], ["C", 0.3379, 0.5044, 0.014], ["C", 0.5031, 0.8383, 0.0141], ["C", 0.5044, 0.3369, 0.0143], ["C", 0.6715, 0.6692, 0.0134], ["C", 0.8362, 0.0009, 0.0144], ["C", 0.6699, 0.171, 0.0112], ["C", 0.8387, 0.5019, 0.0131], ["C", 0.0032, 0.8345, 0.015], ["C", 0.0033, 0.3334, 0.0142], ["Si", 0.1669, 0.6659, 0.0572], ["Si", 0.3338, 0.0002, 0.0576], ["Si", 0.1668, 0.1668, 0.0577], ["Si", 0.3343, 0.5011, 0.0572], ["Si", 0.5005, 0.8344, 0.0571], ["Si", 0.5013, 0.3342, 0.0572], ["Si", 0.6675, 0.667, 0.057], ["Si", 0.8336, 0.0003, 0.0573], ["Si", 0.6672, 0.1677, 0.056], ["Si", 0.8341, 0.5, 0.0567], ["Si", 0.0001, 0.8332, 0.0577], ["Si", 0.0002, 0.3334, 0.0573], ["C", 0.1667, 0.5, 0.0715], ["C", 0.3333, 0.8333, 0.0715], ["C", 0.1667, 1.0, 0.0715], ["C", 0.3333, 0.3333, 0.0715], ["C", 0.5, 0.6667, 0.0715], ["C", 0.5, 0.1667, 0.0715], ["C", 0.6667, 0.5, 0.0715], ["C", 0.8333, 0.8333, 0.0715], ["C", 0.6667, 1.0, 0.0715], ["C", 0.8333, 0.3333, 0.0715], ["C", 0.0, 0.6667, 0.0715], ["C", 0.0, 0.1667, 0.0715], ["Si", 0.1667, 0.5, 0.1146], ["Si", 0.3333, 0.8333, 0.1146], ["Si", 0.1667, 1.0, 0.1146], ["Si", 0.3333, 0.3333, 0.1146], ["Si", 0.5, 0.6667, 0.1146], ["Si", 0.5, 0.1667, 0.1146], ["Si", 0.6667, 0.5, 0.1146], ["Si", 0.8333, 0.8333, 0.1146], ["Si", 0.6667, 1.0, 0.1146], ["Si", 0.8333, 0.3333, 0.1146], ["Si", 0.0, 0.6667, 0.1146], ["Si", 0.0, 0.1667, 0.1146], ["C", 0.1667, 0.6667, 0.1289], ["C", 0.3333, 0.0, 0.1289], ["C", 0.1667, 0.1667, 0.1289], ["C", 0.3333, 0.5, 0.1289], ["C", 0.5, 0.8333, 0.1289], ["C", 0.5, 0.3333, 0.1289], ["C", 0.6667, 0.6667, 0.1289], ["C", 0.8333, 0.0, 0.1289], ["C", 0.6667, 0.1667, 0.1289], ["C", 0.8333, 0.5, 0.1289], ["C", 0.0, 0.8333, 0.1289], ["C", 0.0, 0.3333, 0.1289], ["Si", 0.1667, 0.6667, 0.1719], ["Si", 0.3333, 0.0, 0.1719], ["Si", 0.1667, 0.1667, 0.1719], ["Si", 0.3333, 0.5, 0.1719], ["Si", 0.5, 0.8333, 0.1719], ["Si", 0.5, 0.3333, 0.1719], ["Si", 0.6667, 0.6667, 0.1719], ["Si", 0.8333, 0.0, 0.1719], ["Si", 0.6667, 0.1667, 0.1719], ["Si", 0.8333, 0.5, 0.1719], ["Si", 0.0, 0.8333, 0.1719], ["Si", 0.0, 0.3333, 0.1719], ["C", 1.0, 0.5, 0.1861], ["C", 0.1667, 0.8333, 0.1861], ["C", 0.0, 0.0, 0.1861], ["C", 0.1667, 0.3333, 0.1861], ["C", 0.3333, 0.6667, 0.1861], ["C", 0.3333, 0.1667, 0.1861], ["C", 0.5, 0.5, 0.1861], ["C", 0.6667, 0.8333, 0.1861], ["C", 0.5, 1.0, 0.1861], ["C", 0.6667, 0.3333, 0.1861], ["C", 0.8333, 0.6667, 0.1861], ["C", 0.8333, 0.1667, 0.1861], ["Si", 1.0, 0.5, 0.2291], ["Si", 0.1667, 0.8333, 0.2291], ["Si", 0.0, 0.0, 0.2291], ["Si", 0.1667, 0.3333, 0.2291], ["Si", 0.3333, 0.6667, 0.2291], ["Si", 0.3333, 0.1667, 0.2291], ["Si", 0.5, 0.5, 0.2291], ["Si", 0.6667, 0.8333, 0.2291], ["Si", 0.5, 1.0, 0.2291], ["Si", 0.6667, 0.3333, 0.2291], ["Si", 0.8333, 0.6667, 0.2291], ["Si", 0.8333, 0.1667, 0.2291], ["C", 0.1667, 0.6667, 0.2435], ["C", 0.3333, 0.0, 0.2435], ["C", 0.1667, 0.1667, 0.2435], ["C", 0.3333, 0.5, 0.2435], ["C", 0.5, 0.8333, 0.2435], ["C", 0.5, 0.3333, 0.2435], ["C", 0.6667, 0.6667, 0.2435], ["C", 0.8333, 0.0, 0.2435], ["C", 0.6667, 0.1667, 0.2435], ["C", 0.8333, 0.5, 0.2435], ["C", 0.0, 0.8333, 0.2435], ["C", 0.0, 0.3333, 0.2435], ["H", 0.1667, 0.6667, 0.2678], ["H", 0.3333, 0.0, 0.2678], ["H", 0.1667, 0.1667, 0.2678], ["H", 0.3333, 0.5, 0.2678], ["H", 0.5, 0.8333, 0.2678], ["H", 0.5, 0.3333, 0.2678], ["H", 0.6667, 0.6667, 0.2678], ["H", 0.8333, 0.0, 0.2678], ["H", 0.6667, 0.1667, 0.2678], ["H", 0.8333, 0.5, 0.2678], ["H", 0.0, 0.8333, 0.2678], ["H", 0.0, 0.3333, 0.2678], ["O", 0.9878, 0.4914, 0.6632], ["O", 0.9819, 0.9282, 0.7214], ["O", 0.7703, 0.4608, 0.8392], ["Zr", 0.4968, 0.8351, 0.9305], ["Zr", 0.7853, 0.4521, 0.6892], ["Zr", 0.1601, 0.0226, 0.6939], ["O", 0.7751, 0.7434, 0.9068], ["O", 0.2335, 0.2061, 0.7169], ["O", 0.4633, 0.6814, 0.9046], ["O", 0.7577, 0.2654, 0.7095], ["O", 0.3316, 0.7609, 0.843], ["O", 0.6478, 0.8839, 0.7828], ["O", 0.1235, 0.6111, 0.8972], ["O", 0.9495, 0.0184, 0.8529], ["O", 0.6989, 0.7541, 0.731], ["O", 0.3374, 0.1741, 0.9643], ["Zr", 0.6879, 0.0569, 0.6904], ["Zr", 0.0136, 0.3005, 0.9317], ["O", 0.014, 0.4906, 0.9609], ["O", 0.3506, 0.6892, 0.9622], ["O", 0.1093, 0.8536, 0.9093], ["Zr", 0.1585, 0.1323, 0.8696], ["O", 0.8533, 0.6757, 0.9618], ["Zr", 0.8312, 0.9247, 0.7621], ["O", 0.0873, 0.4666, 0.8412], ["La", 0.3973, 0.0788, 0.7709], ["Zr", 0.16, 0.4858, 0.6919], ["O", 0.3579, 0.8208, 0.7824], ["Zr", 0.3299, 0.8408, 0.6917], ["O", 0.8486, 0.5328, 0.9065], ["Zr", 0.1745, 0.2984, 0.7535], ["O", 0.327, 0.179, 0.6621], ["O", 0.846, 0.7803, 0.7894], ["O", 0.3816, 0.9147, 0.9052], ["Zr", 0.8423, 0.2395, 0.7502], ["Zr", 0.41, 0.4073, 0.8056], ["O", 0.9906, 0.9731, 0.6619], ["O", 0.0328, 0.687, 0.8452], ["Zr", 0.6842, 0.5346, 0.9299], ["O", 0.2894, 0.9742, 0.7184], ["O", 0.9687, 0.1544, 0.7701], ["La", 0.7691, 0.7465, 0.8446], ["O", 0.6499, 0.3306, 0.6573], ["O", 0.3267, 0.4757, 0.7159], ["Zr", 0.5144, 0.8925, 0.8178], ["La", 0.7248, 0.5553, 0.7612], ["O", 0.6654, 0.9063, 0.8484], ["O", 0.281, 0.1478, 0.9083], ["Zr", 0.342, 0.3358, 0.933], ["O", 0.0025, 0.9911, 0.9636], ["O", 0.8199, 0.6483, 0.6597], ["O", 0.6712, 0.3718, 0.9601], ["O", 0.5022, 0.9982, 0.6606], ["Zr", 0.2075, 0.8232, 0.8692], ["O", 0.274, 0.2177, 0.7787], ["O", 0.861, 0.6305, 0.7149], ["O", 0.7008, 0.9757, 0.9102], ["O", 0.511, 0.8955, 0.7138], ["O", 0.6892, 0.8502, 0.6639], ["O", 0.2729, 0.3056, 0.844], ["O", 0.5167, 0.0756, 0.82], ["O", 0.5504, 0.3345, 0.7961], ["Zr", 0.8197, 0.7899, 0.6935], ["Zr", 0.7022, 0.284, 0.8124], ["O", 0.5242, 0.5886, 0.8327], ["O", 0.1657, 0.8264, 0.9642], ["O", 0.0407, 0.3623, 0.7271], ["La", 0.1252, 0.6035, 0.8013], ["O", 0.6675, 0.8416, 0.9626], ["O", 0.1775, 0.8597, 0.6621], ["O", 0.5006, 0.5091, 0.659], ["La", 0.3223, 0.5421, 0.8681], ["Zr", 0.412, 0.3682, 0.6924], ["O", 0.5117, 0.5344, 0.769], ["O", 0.3129, 0.6669, 0.6615], ["O", 0.2238, 0.6656, 0.7178], ["O", 0.2171, 0.0003, 0.8519], ["O", 0.8763, 0.4097, 0.7803], ["Zr", 0.2965, 0.9972, 0.9347], ["O", 0.8068, 0.2293, 0.8429], ["O", 0.4739, 0.9973, 0.9615], ["O", 0.796, 0.0458, 0.7256], ["Zr", 0.8183, 0.0866, 0.8723], ["O", 0.5047, 0.4992, 0.9623], ["O", 0.1808, 0.3503, 0.6612], ["Zr", 0.9283, 0.4653, 0.8663], ["O", 0.644, 0.163, 0.768], ["O", 0.8342, 0.1627, 0.6585], ["La", 0.45, 0.6982, 0.749], ["O", 0.202, 0.3589, 0.9058], ["O", 0.9805, 0.1063, 0.9075], ["Zr", 0.0287, 0.6566, 0.9313], ["O", 0.1812, 0.3353, 0.964], ["O", 0.8625, 0.1674, 0.9619], ["O", 0.5095, 0.4333, 0.9048], ["O", 0.8972, 0.2998, 0.897], ["Zr", 0.8419, 0.9194, 0.9318], ["O", 0.2478, 0.4679, 0.7825], ["O", 0.5898, 0.405, 0.7135]]}, "structure_after_r2scan": {"lattice_angstrom": [[9.228, 5.328, 0.0], [-9.228, 5.328, 0.0], [0.0, 0.0, 43.953]], "sites_fractional": [["Si", 0.9955, 0.4973, 0.6247], ["Si", 0.1651, 0.8363, 0.6242], ["Si", 0.9951, 0.9946, 0.6241], ["Si", 0.1669, 0.3343, 0.624], ["Si", 0.3292, 0.6655, 0.624], ["Si", 0.3316, 0.169, 0.6239], ["Si", 0.4992, 0.503, 0.6223], ["Si", 0.6686, 0.8352, 0.6256], ["Si", 0.4993, 0.0003, 0.6232], ["Si", 0.6603, 0.3302, 0.6211], ["Si", 0.8289, 0.6618, 0.6225], ["Si", 0.8338, 0.1665, 0.6222], ["C", 0.1626, 0.6669, 0.6104], ["C", 0.3327, 0.0019, 0.6098], ["C", 0.1628, 0.1644, 0.6103], ["C", 0.3315, 0.5012, 0.609], ["C", 0.4992, 0.8319, 0.6106], ["C", 0.4954, 0.3337, 0.6084], ["C", 0.6664, 0.6692, 0.6093], ["C", 0.8324, 0.9986, 0.6092], ["C", 0.6651, 0.1651, 0.6085], ["C", 0.8312, 0.4972, 0.6089], ["C", 0.9974, 0.8305, 0.6094], ["C", 0.0006, 0.3348, 0.6096], ["Si", 0.1655, 0.6665, 0.5668], ["Si", 0.3333, 0.0005, 0.5665], ["Si", 0.1656, 0.1661, 0.5667], ["Si", 0.3328, 0.5004, 0.5663], ["Si", 0.5003, 0.8327, 0.5668], ["Si", 0.4985, 0.333, 0.5658], ["Si", 0.6666, 0.6678, 0.5663], ["Si", 0.8331, 0.9992, 0.5664], ["Si", 0.6662, 0.1659, 0.5659], ["Si", 0.8336, 0.4996, 0.566], ["Si", 0.9996, 0.8327, 0.5664], ["Si", 0.0005, 0.334, 0.5664], ["C", 0.1667, 0.5, 0.552], ["C", 0.3333, 0.8333, 0.552], ["C", 0.1667, 1.0, 0.552], ["C", 0.3333, 0.3333, 0.552], ["C", 0.5, 0.6667, 0.552], ["C", 0.5, 0.1667, 0.552], ["C", 0.6667, 0.5, 0.552], ["C", 0.8333, 0.8333, 0.552], ["C", 0.6667, 1.0, 0.552], ["C", 0.8333, 0.3333, 0.552], ["C", 0.0, 0.6667, 0.552], ["C", 0.0, 0.1667, 0.552], ["Si", 0.1667, 0.5, 0.5089], ["Si", 0.3333, 0.8333, 0.5089], ["Si", 0.1667, 1.0, 0.5089], ["Si", 0.3333, 0.3333, 0.5089], ["Si", 0.5, 0.6667, 0.5089], ["Si", 0.5, 0.1667, 0.5089], ["Si", 0.6667, 0.5, 0.5089], ["Si", 0.8333, 0.8333, 0.5089], ["Si", 0.6667, 1.0, 0.5089], ["Si", 0.8333, 0.3333, 0.5089], ["Si", 0.0, 0.6667, 0.5089], ["Si", 0.0, 0.1667, 0.5089], ["C", 0.1667, 0.6667, 0.4946], ["C", 0.3333, 0.0, 0.4946], ["C", 0.1667, 0.1667, 0.4946], ["C", 0.3333, 0.5, 0.4946], ["C", 0.5, 0.8333, 0.4946], ["C", 0.5, 0.3333, 0.4946], ["C", 0.6667, 0.6667, 0.4946], ["C", 0.8333, 0.0, 0.4946], ["C", 0.6667, 0.1667, 0.4946], ["C", 0.8333, 0.5, 0.4946], ["C", 0.0, 0.8333, 0.4946], ["C", 0.0, 0.3333, 0.4946], ["Si", 0.1667, 0.6667, 0.4516], ["Si", 0.3333, 0.0, 0.4516], ["Si", 0.1667, 0.1667, 0.4516], ["Si", 0.3333, 0.5, 0.4516], ["Si", 0.5, 0.8333, 0.4516], ["Si", 0.5, 0.3333, 0.4516], ["Si", 0.6667, 0.6667, 0.4516], ["Si", 0.8333, 0.0, 0.4516], ["Si", 0.6667, 0.1667, 0.4516], ["Si", 0.8333, 0.5, 0.4516], ["Si", 0.0, 0.8333, 0.4516], ["Si", 0.0, 0.3333, 0.4516], ["C", 1.0, 0.5, 0.4374], ["C", 0.1667, 0.8333, 0.4374], ["C", 0.0, 0.0, 0.4374], ["C", 0.1667, 0.3333, 0.4374], ["C", 0.3333, 0.6667, 0.4374], ["C", 0.3333, 0.1667, 0.4374], ["C", 0.5, 0.5, 0.4374], ["C", 0.6667, 0.8333, 0.4374], ["C", 0.5, 1.0, 0.4374], ["C", 0.6667, 0.3333, 0.4374], ["C", 0.8333, 0.6667, 0.4374], ["C", 0.8333, 0.1667, 0.4374], ["Si", 1.0, 0.5, 0.3943], ["Si", 0.1667, 0.8333, 0.3943], ["Si", 0.0, 0.0, 0.3943], ["Si", 0.1667, 0.3333, 0.3943], ["Si", 0.3333, 0.6667, 0.3943], ["Si", 0.3333, 0.1667, 0.3943], ["Si", 0.5, 0.5, 0.3943], ["Si", 0.6667, 0.8333, 0.3943], ["Si", 0.5, 1.0, 0.3943], ["Si", 0.6667, 0.3333, 0.3943], ["Si", 0.8333, 0.6667, 0.3943], ["Si", 0.8333, 0.1667, 0.3943], ["C", 0.1667, 0.6667, 0.38], ["C", 0.3333, 0.0, 0.38], ["C", 0.1667, 0.1667, 0.38], ["C", 0.3333, 0.5, 0.38], ["C", 0.5, 0.8333, 0.38], ["C", 0.5, 0.3333, 0.38], ["C", 0.6667, 0.6667, 0.38], ["C", 0.8333, 0.0, 0.38], ["C", 0.6667, 0.1667, 0.38], ["C", 0.8333, 0.5, 0.38], ["C", 0.0, 0.8333, 0.38], ["C", 0.0, 0.3333, 0.38], ["H", 0.1667, 0.6667, 0.3557], ["H", 0.3333, 0.0, 0.3557], ["H", 0.1667, 0.1667, 0.3557], ["H", 0.3333, 0.5, 0.3557], ["H", 0.5, 0.8333, 0.3557], ["H", 0.5, 0.3333, 0.3557], ["H", 0.6667, 0.6667, 0.3557], ["H", 0.8333, 0.0, 0.3557], ["H", 0.6667, 0.1667, 0.3557], ["H", 0.8333, 0.5, 0.3557], ["H", 0.0, 0.8333, 0.3557], ["H", 0.0, 0.3333, 0.3557], ["Si", 0.0028, 0.496, 0.9995], ["Si", 0.1664, 0.8304, 0.002], ["Si", 0.0015, 0.998, 0.0006], ["Si", 0.1699, 0.333, 0.0014], ["Si", 0.3365, 0.6695, 0.9991], ["Si", 0.3349, 0.1678, 0.0019], ["Si", 0.5009, 0.4997, 0.0], ["Si", 0.6667, 0.8339, 0.0005], ["Si", 0.4973, 0.0006, 0.9987], ["Si", 0.6684, 0.3392, 0.997], ["Si", 0.8385, 0.6678, 0.9997], ["Si", 0.8369, 0.1645, 0.9991], ["C", 0.1675, 0.6639, 0.0142], ["C", 0.333, 0.9996, 0.0147], ["C", 0.1673, 0.1658, 0.015], ["C", 0.3358, 0.5021, 0.0141], ["C", 0.5016, 0.8361, 0.0141], ["C", 0.5022, 0.3343, 0.0144], ["C", 0.6692, 0.6668, 0.0134], ["C", 0.8342, 0.9988, 0.0144], ["C", 0.6682, 0.1688, 0.0113], ["C", 0.8369, 0.5001, 0.0133], ["C", 0.0013, 0.8325, 0.0151], ["C", 0.0015, 0.3315, 0.0143], ["Si", 0.1665, 0.6656, 0.0572], ["Si", 0.3334, 0.9998, 0.0575], ["Si", 0.1665, 0.1663, 0.0576], ["Si", 0.3339, 0.5006, 0.0571], ["Si", 0.5003, 0.8341, 0.057], ["Si", 0.5008, 0.3337, 0.0572], ["Si", 0.6671, 0.6665, 0.0569], ["Si", 0.8332, 0.9998, 0.0572], ["Si", 0.6668, 0.1672, 0.056], ["Si", 0.8339, 0.4998, 0.0566], ["Si", 0.9998, 0.8328, 0.0576], ["Si", 1.0, 0.333, 0.0572], ["C", 0.1667, 0.5, 0.0715], ["C", 0.3333, 0.8333, 0.0715], ["C", 0.1667, 1.0, 0.0715], ["C", 0.3333, 0.3333, 0.0715], ["C", 0.5, 0.6667, 0.0715], ["C", 0.5, 0.1667, 0.0715], ["C", 0.6667, 0.5, 0.0715], ["C", 0.8333, 0.8333, 0.0715], ["C", 0.6667, 1.0, 0.0715], ["C", 0.8333, 0.3333, 0.0715], ["C", 0.0, 0.6667, 0.0715], ["C", 0.0, 0.1667, 0.0715], ["Si", 0.1667, 0.5, 0.1146], ["Si", 0.3333, 0.8333, 0.1146], ["Si", 0.1667, 1.0, 0.1146], ["Si", 0.3333, 0.3333, 0.1146], ["Si", 0.5, 0.6667, 0.1146], ["Si", 0.5, 0.1667, 0.1146], ["Si", 0.6667, 0.5, 0.1146], ["Si", 0.8333, 0.8333, 0.1146], ["Si", 0.6667, 1.0, 0.1146], ["Si", 0.8333, 0.3333, 0.1146], ["Si", 0.0, 0.6667, 0.1146], ["Si", 0.0, 0.1667, 0.1146], ["C", 0.1667, 0.6667, 0.1289], ["C", 0.3333, 0.0, 0.1289], ["C", 0.1667, 0.1667, 0.1289], ["C", 0.3333, 0.5, 0.1289], ["C", 0.5, 0.8333, 0.1289], ["C", 0.5, 0.3333, 0.1289], ["C", 0.6667, 0.6667, 0.1289], ["C", 0.8333, 0.0, 0.1289], ["C", 0.6667, 0.1667, 0.1289], ["C", 0.8333, 0.5, 0.1289], ["C", 0.0, 0.8333, 0.1289], ["C", 0.0, 0.3333, 0.1289], ["Si", 0.1667, 0.6667, 0.1719], ["Si", 0.3333, 0.0, 0.1719], ["Si", 0.1667, 0.1667, 0.1719], ["Si", 0.3333, 0.5, 0.1719], ["Si", 0.5, 0.8333, 0.1719], ["Si", 0.5, 0.3333, 0.1719], ["Si", 0.6667, 0.6667, 0.1719], ["Si", 0.8333, 0.0, 0.1719], ["Si", 0.6667, 0.1667, 0.1719], ["Si", 0.8333, 0.5, 0.1719], ["Si", 0.0, 0.8333, 0.1719], ["Si", 0.0, 0.3333, 0.1719], ["C", 1.0, 0.5, 0.1861], ["C", 0.1667, 0.8333, 0.1861], ["C", 0.0, 0.0, 0.1861], ["C", 0.1667, 0.3333, 0.1861], ["C", 0.3333, 0.6667, 0.1861], ["C", 0.3333, 0.1667, 0.1861], ["C", 0.5, 0.5, 0.1861], ["C", 0.6667, 0.8333, 0.1861], ["C", 0.5, 1.0, 0.1861], ["C", 0.6667, 0.3333, 0.1861], ["C", 0.8333, 0.6667, 0.1861], ["C", 0.8333, 0.1667, 0.1861], ["Si", 1.0, 0.5, 0.2291], ["Si", 0.1667, 0.8333, 0.2291], ["Si", 0.0, 0.0, 0.2291], ["Si", 0.1667, 0.3333, 0.2291], ["Si", 0.3333, 0.6667, 0.2291], ["Si", 0.3333, 0.1667, 0.2291], ["Si", 0.5, 0.5, 0.2291], ["Si", 0.6667, 0.8333, 0.2291], ["Si", 0.5, 1.0, 0.2291], ["Si", 0.6667, 0.3333, 0.2291], ["Si", 0.8333, 0.6667, 0.2291], ["Si", 0.8333, 0.1667, 0.2291], ["C", 0.1667, 0.6667, 0.2435], ["C", 0.3333, 0.0, 0.2435], ["C", 0.1667, 0.1667, 0.2435], ["C", 0.3333, 0.5, 0.2435], ["C", 0.5, 0.8333, 0.2435], ["C", 0.5, 0.3333, 0.2435], ["C", 0.6667, 0.6667, 0.2435], ["C", 0.8333, 0.0, 0.2435], ["C", 0.6667, 0.1667, 0.2435], ["C", 0.8333, 0.5, 0.2435], ["C", 0.0, 0.8333, 0.2435], ["C", 0.0, 0.3333, 0.2435], ["H", 0.1667, 0.6667, 0.2678], ["H", 0.3333, 0.0, 0.2678], ["H", 0.1667, 0.1667, 0.2678], ["H", 0.3333, 0.5, 0.2678], ["H", 0.5, 0.8333, 0.2678], ["H", 0.5, 0.3333, 0.2678], ["H", 0.6667, 0.6667, 0.2678], ["H", 0.8333, 0.0, 0.2678], ["H", 0.6667, 0.1667, 0.2678], ["H", 0.8333, 0.5, 0.2678], ["H", 0.0, 0.8333, 0.2678], ["H", 0.0, 0.3333, 0.2678], ["O", 0.9861, 0.4883, 0.6633], ["O", 0.9781, 0.9245, 0.721], ["O", 0.7634, 0.4542, 0.8398], ["Zr", 0.4923, 0.8285, 0.9309], ["Zr", 0.7843, 0.4498, 0.6891], ["Zr", 0.1566, 0.0189, 0.6935], ["O", 0.7711, 0.7364, 0.9065], ["O", 0.2306, 0.2019, 0.7165], ["O", 0.4564, 0.6716, 0.9056], ["O", 0.7553, 0.2631, 0.7099], ["O", 0.3257, 0.7516, 0.8432], ["O", 0.6425, 0.8772, 0.783], ["O", 0.1164, 0.6035, 0.8977], ["O", 0.9436, 0.009, 0.8534], ["O", 0.6949, 0.7505, 0.7308], ["O", 0.3342, 0.1689, 0.9642], ["Zr", 0.6855, 0.0547, 0.6905], ["Zr", 0.0083, 0.2962, 0.9319], ["O", 0.0103, 0.4872, 0.9612], ["O", 0.3462, 0.6846, 0.9625], ["O", 0.1047, 0.8474, 0.9095], ["Zr", 0.1536, 0.1236, 0.8694], ["O", 0.8493, 0.6719, 0.9618], ["Zr", 0.8255, 0.9178, 0.7623], ["O", 0.0805, 0.4571, 0.8423], ["La", 0.3939, 0.0702, 0.7707], ["Zr", 0.1569, 0.4812, 0.692], ["O", 0.3499, 0.8123, 0.7827], ["Zr", 0.3274, 0.837, 0.6916], ["O", 0.8427, 0.5246, 0.907], ["Zr", 0.17, 0.2898, 0.7536], ["O", 0.325, 0.1763, 0.662], ["O", 0.8428, 0.7744, 0.789], ["O", 0.3754, 0.9057, 0.9054], ["Zr", 0.8402, 0.2353, 0.7504], ["Zr", 0.4058, 0.3998, 0.8057], ["O", 0.9879, 0.9709, 0.6617], ["O", 0.0254, 0.6787, 0.8456], ["Zr", 0.6784, 0.5264, 0.9304], ["O", 0.2841, 0.9684, 0.7184], ["O", 0.9639, 0.1472, 0.7703], ["La", 0.7653, 0.7356, 0.8454], ["O", 0.6474, 0.3263, 0.6577], ["O", 0.3243, 0.4714, 0.7158], ["Zr", 0.5096, 0.885, 0.8182], ["La", 0.7218, 0.5486, 0.7613], ["O", 0.6594, 0.8991, 0.8488], ["O", 0.2741, 0.1402, 0.9085], ["Zr", 0.3363, 0.3292, 0.9333], ["O", 0.9979, 0.9867, 0.9637], ["O", 0.8183, 0.6458, 0.6599], ["O", 0.6686, 0.3676, 0.9605], ["O", 0.4999, 0.995, 0.6608], ["Zr", 0.2011, 0.8131, 0.8697], ["O", 0.2704, 0.2091, 0.7783], ["O", 0.8584, 0.627, 0.7151], ["O", 0.6955, 0.9672, 0.9103], ["O", 0.5076, 0.8935, 0.7141], ["O", 0.6866, 0.8468, 0.6637], ["O", 0.2681, 0.2973, 0.8439], ["O", 0.5112, 0.0679, 0.8199], ["O", 0.5458, 0.3275, 0.7961], ["Zr", 0.8156, 0.7866, 0.6933], ["Zr", 0.6972, 0.278, 0.8126], ["O", 0.5191, 0.5782, 0.8334], ["O", 0.1619, 0.8229, 0.9643], ["O", 0.0391, 0.3587, 0.7275], ["La", 0.1213, 0.595, 0.8021], ["O", 0.6646, 0.8372, 0.9627], ["O", 0.1758, 0.8571, 0.662], ["O", 0.5005, 0.5075, 0.6593], ["La", 0.3179, 0.5338, 0.8684], ["Zr", 0.41, 0.3652, 0.6921], ["O", 0.5103, 0.5313, 0.7698], ["O", 0.3106, 0.6635, 0.6615], ["O", 0.2217, 0.6614, 0.7175], ["O", 0.2122, 0.9906, 0.8524], ["O", 0.8734, 0.4062, 0.7808], ["Zr", 0.2933, 0.992, 0.9347], ["O", 0.7991, 0.2226, 0.8435], ["O", 0.4708, 0.9925, 0.9615], ["O", 0.7918, 0.0421, 0.7256], ["Zr", 0.8122, 0.0787, 0.8725], ["O", 0.4996, 0.4938, 0.9624], ["O", 0.1792, 0.3473, 0.6612], ["Zr", 0.9199, 0.4558, 0.867], ["O", 0.6428, 0.1578, 0.7685], ["O", 0.8325, 0.1616, 0.6589], ["La", 0.4455, 0.693, 0.7489], ["O", 0.1961, 0.3511, 0.9059], ["O", 0.9742, 0.0996, 0.9077], ["Zr", 0.023, 0.6516, 0.9319], ["O", 0.1765, 0.3303, 0.964], ["O", 0.8588, 0.1636, 0.9621], ["O", 0.5043, 0.423, 0.9053], ["O", 0.8881, 0.2905, 0.8975], ["Zr", 0.8387, 0.9127, 0.9319], ["O", 0.2434, 0.458, 0.783], ["O", 0.5876, 0.4024, 0.7134]]}, "definitions": "The barrier for holes is the channel's valence edge less the insulator's, and that for electrons is the insulator's conduction edge less the channel's. By our own rule, the glass's valence edge passes over one filled level for every 20 anions, which in oxides usually puts it 0.2 to 0.7 eV under the highest, and with nitrogen can put it further. Its conduction edge passes over up to as many empty levels that are spread over fewer than ten atoms.", "run_times": ["r²SCAN and HSE06 on the channel's crystal (8 atoms): 8 s on 16 vCPUs (Intel Xeon).", "melt, quench and vibrations of the glass with PET-MAD, 6 runs (87 atoms): 1,608 to 2,473 s each on 4 vCPUs (AMD EPYC).", "r²SCAN relaxation of the glass in the DFT code, 6 runs (87 atoms): 138 to 310 s each on 16 vCPUs (AMD EPYC, Intel Xeon).", "levels of the glass in the DFT code, once with HSE06 and twice with dielectric-dependent PBE0, 6 runs (87 atoms): 218 to 367 s each on 16 vCPUs (AMD EPYC, Intel Xeon).", "melt and quench of the insulator on the channel with PET-MAD, 10 runs (267 atoms): 582 to 2,076 s each on 16 vCPUs (AMD EPYC, Intel Xeon).", "r²SCAN relaxation of the stack in the DFT code, 10 runs (363 atoms): 183 to 547 s each on 16 vCPUs (Intel Xeon)."]}